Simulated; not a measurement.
{"formula": "Sr2SnO4", "space_group": "I4/mmm", "property": "point defect", "of": {"defect": "Al on Sn's site"}, "method": {"name": "r²SCAN supercell at one k-point, searched from several starting structures in PBEsol, relaxed in VASP, given its energies by single points in our DFT code, corrected for its size, and set against HSE06's band edges", "program": "VASP 6.6.1 for the supercells' structures, with our DFT code for their energies, our DFT code for the band edges and the permittivity, and pydefect 0.10.1 for the correction", "known_error": "Twenty-four acceptors' levels were 0.26 eV from measured ones on average, and mostly too deep, and localised holes were up to 0.8 eV too deep; formation energies were 0.5 eV off for Schottky and Frenkel pairs, nearly all in halides, and a like calculation of neutral oxygen vacancies was 0.8 eV off. All those tests but the oxygen vacancies' had VASP's energies for the supercells, and not our DFT code's. The cells weren't relaxed again in our DFT code, which would usually change the energies only slightly. A capture's relaxation and emission peak are more sensitive to that."}, "notes": ["Charges from +1 to −1 were calculated, in a supercell of 63 atoms whose images lie 10.7 Å apart. There, at one mean-value k-point, away from Γ, VASP relaxed seven defect structures with PBEsol, and then, with r²SCAN, the best at each charge that the defect held. A relaxation stops, often at its first step in the second functional, once it is predicted to gain under 4 meV more in the first or 8 meV in the second, and that gain is counted. One that runs out of steps may have up to 50 meV left. The size correction (after Kumagai and Oba) uses a static permittivity of 12 to 28 by axis.", "The remaining notes are on the crystal's structure and ground state.", "The gap in r²SCAN is typically 20 to 30% too narrow, by our tests."], "caution": "Some of these results are doubtful; see the notes after them.", "values": {"host_band_gap_eV": 4.51, "stable_charges": [0, -1], "further_charges_may_be_stable": true, "transition_levels": [{"charges": "0/-1", "above_valence_band_eV": 1.38, "below_conduction_band_eV": 3.13, "kind": "hole localised at the defect"}], "formation_energy_with_fermi_level_at_valence_band_top_eV": {"0": 0.93, "-1": 2.31}, "formation_energy_with_fermi_level_in_mid_gap_eV": 0.06, "growth_for_these_energies": {"favours_the_defect": "most", "chemical_potentials_from_elements_at_0_K_eV": {"Al": -7.09, "Sn": -4.35}, "in_equilibrium_with": ["O₂ gas at 1000 K and 1 bar", "solid SrO from the Materials Project", "solid Sr₁₀Al₆O₁₉ from the Materials Project"]}, "unpaired_electrons": {"0": 1, "-1": 0}, "capture_of_a_carrier": {"charge_before": 0, "captures": "electron", "zero_phonon_line_eV": 3.13, "relaxation_energy_eV": 1.29, "mean_phonon_energy_meV": 49, "huang_rhys_factor": 26.1, "classical_barrier_to_nonradiative_capture_eV": 0.66, "emission_peak_if_radiative_eV": 1.84, "emission_width_at_300_K_eV": 0.69}}, "structure": {"cell": {"a": 4.057, "c": 12.622}, "sites": [["Sr", "4e", 0, 0, 0.3537], ["Sn", "2a", 0, 0, 0], ["O", "4c", 0, 0.5, 0], ["O", "4e", 0, 0, 0.1633]], "relaxed_in": "r²SCAN", "starting_structure": "a calculated one from the Materials Project"}, "ground_state": {"method": "r²SCAN", "program": "our DFT code", "energy_above_hull_meV_per_atom": 6, "magnetic_order": "none"}, "notes_on_the_results": {"notes": ["Aligned by the mean electrostatic potential, HSE06's valence-band top lies 0.77 eV below r²SCAN's, and its conduction-band bottom 0.14 eV above r²SCAN's, whose gap is 3.60 eV with the supercell's settings. These values leave out spin–orbit coupling, which hardly changes the ground state's gap. Unless it is said below, a deep level stays put while those edges move, so its depth changes by that edge's shift.", "The formation energies and levels are from single points in our DFT code with r²SCAN, at the same k-point, on the structures that VASP relaxed: the perfect cell's and the defect's at charges of +1, 0 and −1, and also as the trapped hole distorts it. The elements' energies are our DFT code's too, as the chemical potentials are. The structures, the spins, the orbitals that decide which states count and the relaxation that follows a capture are VASP's. So are r²SCAN's own gap and band edges above, and the energy by which the perfect crystal traps a carrier, which therefore compares only roughly with the energies here.", "At the level (0/−1) the hole is localised on a single O (one with 1 Al and 5 Sr neighbours). Its energy is taken from the orbital that it empties, in the distorted cell with that orbital filled, since r²SCAN would spread it out, and moves with the valence-band top from r²SCAN to HSE06. It isn't known whether the defect can turn positive, since no starting structure put a second hole into the first one's distortion.", "At a charge of −1, it has 6 O at 1.94 to 1.98 Å, where Sn had 6 O at 2.03 to 2.06 Å. At a charge of 0 the defect has the localised hole. 65% of its orbital is on one O, with 21% on another O nearby. The first O's bond to Al, of 1.97 Å, shortens by 0.01 Å, and its 5 bonds to Sr, of 2.46 to 2.75 Å, lengthen by between 0.00 and 0.31 Å. The O moves 0.21 Å relative to those neighbours.", "At a charge of 0 the defect can capture an electron from the conduction-band bottom, which frees 3.13 eV. The atoms then move, by 4.6 amu^½ Å in mass-weighted distance, and give 1.29 eV to phonons, so the emission peaks at 1.84 eV. Of that relaxation, 0.42 eV is the correction for the cell's size, mostly for the ions' polarisation beyond it. The motion and its forces are only those within the cell. By the forces that set off that motion, the phonons' mean energy is 49 meV, and so the Huang–Rhys factor is 26. That makes the band 0.59 eV wide at half its height in the cold, and 0.69 eV at 300 K. The two states' parabolas cross 0.66 eV up, which is the classical barrier to capture without light. Any error in HSE06's gap passes into these energies. Stiff modes rule the phonons' mean energy, so the Huang–Rhys factor is a lower bound. In our tests in GaN, this method's emission peaks were 0.15 to 0.9 eV too low.", "At a charge of +1, r²SCAN's own state would be stable. It is left out, since this method can't put a further hole's energy on the same footing as the trapped first one's, so the defect may well turn positive.", "These further numbers aren't settled. A state at a charge of +1 isn't counted, since this method can't put a further, loosely held hole on the same footing as the trapped first one. If it is counted, then by r²SCAN's own states, at +1, 0 and −1, without the trapped one, (+1/0) lies 0.81 eV above the valence-band top.", "By this method a hole also traps itself in the perfect crystal, by 0.68 eV, so no more than the rest of its depth binds it to the defect.", "O₂ is taken as no richer than at 1000 K and 1 bar, and all else is at 0 K. With the Fermi level less than 2.20 eV below the conduction-band bottom its energy is below zero, so it would form until it had pushed the Fermi level back.", "Only the nearest neighbours are listed, so longer bonds may be left out. HSE06 often makes so wide a gap too narrow, by a few tenths of an eV or, in the widest, by over 2 eV, so levels may lie further from one edge or both than is given, and one just inside the true gap may be missed. The edges' error also passes into the formation energies of charged states, and of those with a shallow or localised carrier.", "The remaining notes are on the crystal's structure and ground state.", "The crystal lies 6 meV per atom above another structure of this formula, one from the Materials Project in space group P4_2/ncm."]}, "run_times": {"this_property": ["Our DFT code, r²SCAN single point, 6 runs: from 3 s (7 atoms, 100 k-points) to 98 s (63 atoms, 1 k-point, spin-polarised) on 4 vCPUs, summing to 5.7 min.", "Our DFT code, HSE06 single point with band energies (7 atoms, 75 k-points, bands at 2 k-points): 16 s on 16 vCPUs (AMD EPYC).", "Our DFT code, r²SCAN single point with band energies, 2 runs (7 atoms, 243 k-points): 4 s (bands at 4 k-points) and 14 s (bands at 19 k-points) on 4 vCPUs.", "Our DFT code, r²SCAN DFPT Γ-point phonons, permittivity and Born charges with their ground state (7 atoms, 100 k-points, further k-points of its own for the field's response): 16 s on 4 vCPUs (AMD EPYC).", "pydefect, finite-size charge corrections, 13 runs: 2 to 4 s each on 4 vCPUs (AMD EPYC), summing to 33 s.", "Its runs, timed or not, include those on the perfect crystal, and any on an element, but not those behind its hull of competing phases."]}}